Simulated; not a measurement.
{"formula": "C32H24N2O8Rh2", "space_group": "C2/m", "property": "band gap under pressure", "method": {"name": "r²SCAN+rVV10, from cells of slightly less and more volume with the shape and atoms relaxed, at 0 K", "program": "dft", "known_error": "In our tests of r²SCAN on nine mostly stiff crystals without moments, the gap's dE/d ln V was on average 1.0 eV from the measured one and its dE/dP 7 meV per GPa, though a soft crystal's error per GPa can be many times that."}, "notes": ["Its molecules, chains or layers are only weakly bound to one another, so the modulus, and any slope per GPa, is rough.", "The remaining notes are on the crystal's structure and ground state.", "In our tests on compounds of Rh, Ir, Pd, Pt or Au with oxygen or a halogen, the gap in r²SCAN+rVV10 was typically 30 to 50% narrower than HSE06's, which may itself be too wide."], "caution": "Some of these results are doubtful; see the notes after them.", "structure": {"cell": {"a": 16.871, "b": 9.508, "c": 11.968, "beta": 125.39}, "sites": [["N", "4g", 0, 0.1456, 0], ["H", "4i", 0.0581, 0, 0.2996], ["H", "4i", 0.3211, 0, 0.2232], ["H", "8j", 0.0321, 0.2257, 0.7679], ["H", "8j", 0.1197, 0.275, 0.4251], ["H", "8j", 0.1488, 0.133, 0.1434], ["H", "8j", 0.1607, 0.2741, 0.6597], ["H", "8j", 0.2104, 0.2248, 0.8835], ["Rh", "4g", 0, 0.374, 0], ["C", "4i", 0.0203, 0, 0.754], ["C", "4i", 0.2207, 0, 0.8867], ["C", "4i", 0.3254, 0, 0.9423], ["C", "4i", 0.3378, 0, 0.3256], ["C", "4i", 0.3849, 0, 0.5905], ["C", "4i", 0.4194, 0, 0.7362], ["C", "8j", 0.0825, 0.0727, 0.0795], ["C", "8j", 0.0705, 0.127, 0.7898], ["C", "8j", 0.1286, 0.373, 0.4771], ["C", "8j", 0.1518, 0.3732, 0.6089], ["C", "8j", 0.1704, 0.1269, 0.8561], ["O", "8j", 0.0654, 0.3813, 0.2059], ["O", "8j", 0.134, 0.3811, 0.0379]], "relaxed_in": "r²SCAN+rVV10", "starting_structure": "a measured one from the Crystallography Open Database"}, "values": {"gap_slope_with_pressure_meV_per_GPa": 112, "gap_slope_with_log_volume_eV": -0.7, "least_direct_gap_slope_with_log_volume_eV": -0.71, "hydrostatic_bulk_modulus_GPa": 6.2}, "ground_state": {"method": "r²SCAN+rVV10", "program": "dft", "energy_above_hull_meV_per_atom": 210, "band_gap_eV": 1.66, "magnetic_order": "none"}, "notes_on_the_results": {"notes": ["With 2% less and more volume (steps of 0.02 in ln V), and the shape and atoms relaxed, the pressure changes by +0.14 and −0.11 GPa, which is a bulk modulus of 6.2 GPa. Each 1% of volume changes a by 0.72%, b by 0.04% and c by 0.48%, and the angles too.", "The r²SCAN+rVV10 gap changes by +13 meV when squeezed and by −15 meV when stretched, so dE/d ln V is −0.70 eV and dE/dP is 112.5 meV per GPa.", "The gap stays direct, so the least direct gap has nearly the same slope.", "Its elastic constants didn't settle whether the structure is mechanically stable, and these results are for it with its symmetry kept.", "A slope of under 1 eV in the volume is within the method's error, so even its sign is unsure.", "The remaining notes are on the crystal's structure and ground state.", "Its volume ends 6% smaller than in the measured structure from which it began. The calculation leaves out thermal and zero-point expansion."]}, "run_times": {"this_property": ["r²SCAN+rVV10 relaxation in a fixed cell, 9 runs (68 atoms, 60 k-points): from 39 s (1 step) to 2.5 min (7 steps) on 16 vCPUs (Intel Xeon), summing to 13 min.", "r²SCAN+rVV10 single point with band energies, 3 runs (68 atoms, 16 k-points): from 28 s (bands at 46 k-points) to 36 s (bands at 45 k-points) on 16 vCPUs (Intel Xeon), summing to 98 s.", "Together these used 3.9 vCPU-hours."]}}